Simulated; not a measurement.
{"formula": "ZrS3", "space_group": "P2_1/m", "property": "relaxed structure and formation energy", "method": {"name": "r²SCAN+rVV10", "program": "dft", "known_error": "On layered crystals in our tests, it missed measured formation enthalpies by 0.08 eV per atom and volumes by 1.9% on average. Its competing phases and elements may have used one too. Put on one zero, their energies agreed within 0.13 meV per atom in nine of ten, but about one magnetic run in fifty ended in another state."}, "notes": ["A learned potential took the relaxation's first steps, and DFT finished it. No distortion of lower symmetry was looked for, except any that an order of spins or orbitals brings, so the crystal may be unstable against one.", "The hull is built from a list of measured and predicted phases of these elements, in the same method. Most of those were relaxed by a learned potential and then loosely by DFT, which in a few left the potential's cell as it was.", "In our tests the cohesive energies of 22 transition metals missed by 0.4 eV per atom on average, and a compound carries its elements' errors in proportion.", "A label such as S1 counts that element's sites, in the structure's order.", "The formation energy is relative to ω-Zr (lower in r²SCAN+rVV10 than its usual form) and orthorhombic S₈.", "Our list of phases has no other structure of this formula, so none was compared.", "The gap in r²SCAN+rVV10 is typically 20 to 30% too narrow, by our tests."], "values": {"formation_energy_eV_per_atom": -1.439, "energy_above_hull_meV_per_atom": 0, "cohesive_energy_eV_per_atom": 5.24, "band_gap_eV": 1.44, "gap_is_direct": false, "least_direct_gap_eV": 1.53, "density_g_per_cm3": 3.72, "volume_Å3_per_atom": 20.92, "magnetic_order": "none", "dimensions_of_bonding": 2, "is_polar": false, "nearest_neighbours_Å": {"S–S": 2.07, "Zr–S": 2.61}, "neighbours": {"Zr": "8 S at 2.61 to 2.73 Å", "S1": "1 S at 2.07 Å and 2 Zr at 2.61 Å", "S2": "1 S at 2.07 Å and 2 Zr at 2.62 Å", "S3": "4 Zr (2 at 2.61, 1 at 2.72 and 1 at 2.73 Å)"}, "shortest_distances_of_other_pairs_Å": {"Zr–Zr": 3.64}, "lowest_mixture_of_other_formulas": [{"formula": "ZrS2", "space_group": "P-3m1", "share_of_atoms": 0.75, "formation_energy_eV_per_atom": -1.796, "structure_is_from": "the Materials Project"}, {"formula": "S", "share_of_atoms": 0.25}], "energy_above_that_mixture_meV_per_atom": -92}, "measured": ["Measured: band gap 2.0 eV (roughly, at an unstated temperature).", "Measured: band gap 1.91 eV.", "Measured: density 3.66 g/cm³ (monoclinic, 298 K).", "Measured: density 3.82 g/cm³.", "Measured: formation enthalpy -619.8 kJ/mol (powder, assessed value from Chemical Thermodynamics of Zirconium).", "Measured: formation enthalpy -619.8 kJ/mol, or -1.606 eV/atom (powder, assessed value from Chemical Thermodynamics of Zirconium).", "Measured: optical gap 2.0 eV (rounded literature value).", "Measured: smallest direct gap 2.57 eV (ZrSe3 type, single crystal, E perpendicular to b, optical absorption)."], "structure": {"cell": {"a": 5.147, "b": 3.637, "c": 9.014, "beta": 97.38}, "sites": [["Zr", "2e", 0.2153, 0.25, 0.3453], ["S", "2e", 0.0274, 0.25, 0.8285], ["S", "2e", 0.626, 0.25, 0.8317], ["S", "2e", 0.7375, 0.25, 0.4456]], "relaxed_in": "r²SCAN+rVV10", "before_relaxation": {"source": "a calculated one from the Materials Project", "space_group": "P2_1/m", "cell": {"a": 5.178, "b": 3.652, "c": 9.198, "beta": 97.42}, "sites": [["Zr", "2e", 0.2152, 0.25, 0.3482], ["S", "2e", 0.0234, 0.25, 0.8238], ["S", "2e", 0.6257, 0.25, 0.8241], ["S", "2e", 0.7379, 0.25, 0.4472]]}}, "notes_on_the_results": {"notes": ["Through its 8 S, Zr shares faces with 2 Zr, edges with 4 Zr, and corners with 2 Zr.", "The strongest bonds, judged by their lengths, form layers, and the shortest contact between those is S–S at 3.63 Å.", "No moments survive from a start with parallel spins.", "The band gap is indirect, from a point near k = (0.22, 0, −0.02) to the zone-boundary point k = (0, 0, 0.5). The least direct gap lies at the zone-boundary point k = (0, 0, 0.5). Here k is in the reciprocal axes of the conventional cell."]}, "run_times": {"relaxation_and_ground_state": ["r²SCAN+rVV10 single point (8 atoms, 60 k-points, spin-polarised): 5 s on 4 vCPUs (AMD EPYC).", "r²SCAN+rVV10 relaxation (8 atoms, 60 k-points, 8 steps): 7 s on 4 vCPUs (AMD EPYC).", "r²SCAN+rVV10 relaxation (8 atoms, 210 k-points, 3 steps): 5 s on 16 vCPUs (AMD EPYC).", "r²SCAN+rVV10 single point with band energies (8 atoms, 60 k-points, bands at 125 k-points): 4 s on 16 vCPUs (AMD EPYC).", "r²SCAN+rVV10 single point with band energies, 2 runs (8 atoms, 60 k-points): 5 s (bands at 10 k-points) and 7 s (bands at 38 k-points) on 4 vCPUs (AMD EPYC).", "Together these used 4.0 vCPU-minutes."]}}